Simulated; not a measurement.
{"formula": "Na3UF7", "space_group": "Cm", "property": "electric field gradients and quadrupole couplings", "method": {"name": "r²SCAN+U (U = 1 eV on uranium)", "program": "dft", "known_error": "In our tests on 74 crystals, none a known magnet or with a U, 83 quadrupole couplings lay typically 10% from the measured ones, but small ones can be far off, and in four salts with nearly degenerate d orbitals Fe's Mössbauer splittings were mostly 1.6 to 3 times too large."}, "notes": ["The gradients are for atoms at rest. Vzz is the tensor's principal value of largest size. A coupling is the size of eQVzz/h, for the isotope's tabulated quadrupole moment Q (Stone, IAEA, INDC(NDS)-0833, 2021). A site's number counts its element's sites in the structure's order.", "Spin–orbit coupling is left out, which can move the gradients at and beside U. In our tests it moved some heavy elements' by next to nothing, and Bi's in Bi₂Se₃ by over half.", "The remaining notes are on the crystal's structure and ground state.", "The ground state's moments on uranium are the spins alone, without the orbital moments that spin–orbit coupling brings. The real moments on uranium, and their order, may be quite different, or they may vanish.", "In our tests on UO₂, CeO₂ and CeF₃, the gap in r²SCAN+U was about 1 to 3 eV too narrow (against the measured gaps in Chen and Kaltsoyannis, J. Phys. Chem. C 126, 11426, 2022; Lukens et al., Chemical Science, 2023; and Itoh et al., Journal of Luminescence, 2009).", "With spin–orbit coupling a gap in r²SCAN+U is usually too narrow, so it needn't be nearer the real one than the gap without.", "r²SCAN+U can choose the wrong magnetic order, or give one to a crystal that really has none."], "caution": "Some of these results are doubtful; see the notes after them.", "structure": {"cell": {"a": 7.677, "b": 8.149, "c": 6.431, "beta": 123.84}, "sites": [["Na", "2a", 0, 0, 0], ["Na", "4b", 0.0364, 0.2677, 0.5977], ["U", "2a", 0.49, 0, 0.0635], ["F", "2a", 0.1337, 0, 0.7652], ["F", "2a", 0.3537, 0, 0.292], ["F", "2a", 0.6638, 0, 0.8791], ["F", "4b", 0.19, 0.3159, 0.3541], ["F", "4b", 0.4044, 0.2413, 0.8597]], "relaxed_in": "r²SCAN+U (U = 1 eV on uranium)", "starting_structure": "a calculated one from the Alexandria database"}, "values": {"sites": {"Na1": {"Vzz_1e21_V_per_m2": 1.18, "asymmetry": 0.32, "Vzz_axis": "at 73° to its shortest bond (to F)", "isotope": "23Na", "quadrupole_coupling_size_MHz": 2.98, "highest_NQR_line_MHz": 1.51}, "Na2": {"Vzz_1e21_V_per_m2": -0.88, "asymmetry": 0.56, "isotope": "23Na", "quadrupole_coupling_size_MHz": 2.21, "highest_NQR_line_MHz": 1.16}, "U": {"Vzz_1e21_V_per_m2": null}, "F1": {"Vzz_1e21_V_per_m2": 2.74, "asymmetry": 0.25}, "F2": {"Vzz_1e21_V_per_m2": 2.22, "asymmetry": 0.17}, "F3": {"Vzz_1e21_V_per_m2": 2.23, "asymmetry": 0.98}, "F4": {"Vzz_1e21_V_per_m2": -2.74, "asymmetry": 0.49}, "F5": {"Vzz_1e21_V_per_m2": 2.72, "asymmetry": 0.63}}}, "ground_state": {"method": "r²SCAN+U", "program": "dft", "energy_above_hull_meV_per_atom": 50, "magnetic_order": "ferromagnetic", "kind_of_order_is_decided_in_this_method": false}, "notes_on_the_results": {"notes": ["In 10²¹ V/m², Vzz comes out as +18.3 (asymmetry 0.48) at U. That isn't given as a value, since the f shell may be partly filled, and this calculation can't be relied on for which of its orbitals are filled.", "The gradients are those of the magnetic state, whose order, uneven filling of the orbitals or slight distortion can give a site a gradient or an asymmetry that the structure's symmetry forbids. Where it makes a site's atoms differ, the largest is given. Vzz runs from −0.88 to +0.84 at Na2, from −2.74 to −2.43 at F4 and from +2.47 to +2.72 at F5. An NQR line leaves out the hyperfine field of that order, which would split it.", "Where the asymmetry is near 1, Vzz's sign and axis say little.", "The remaining notes are on the crystal's structure and ground state.", "The magnetic order is undecided, since the lowest states are too close to rank with confidence.", "An order of the f orbitals strains the crystal by up to 0.5% and shifts atoms by up to 0.06 Å, which is averaged out in the structure that is given.", "The electrons with a U may settle in several states, and this is the lowest that a search found in this cell."]}, "run_times": {"this_property": ["r²SCAN+U single point with electric field gradients (11 atoms, 288 k-points, spin-polarised): 75 s on 16 vCPUs (Intel Xeon)."]}}